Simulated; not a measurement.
{"film": "amorphous Hf₂Si₂O₅N₂", "guest": "Sr", "charge": "+2", "method": "Plane-wave PAW DFT in our DFT code, at Γ, in fixed periodic cells with one added atom of the guest. Many starts were proposed by a learned potential, and r²SCAN found every structure here, with a cutoff of 330 eV, coarse grids and a held total spin. Energies are single points at those structures, with a free spin and the program's search for lower electronic states, in r²SCAN, r²SCAN+rVV10 and PBEsol at 570 eV, and in HSE06 and DD-PBE0 at 510 eV. (The cutoffs are smooth, and the program's warnings quote their upper ends, 10% higher.) Another method may prefer another site, spin or path than r²SCAN's. DD-PBE0 is PBE0 with 1/ε∞ of exact exchange, here 0.27. A full shell with a wide gap was tested for a magnetic state only in r²SCAN. There is no spin–orbit coupling, and no thermal or zero-point term. A cell's highest filled and lowest empty Kohn–Sham levels are given where they lie at the guest, shifted for its images, which can put them outside the gap.", "cells": "The film is modelled by 6 periodic cells, with no surface, which were chosen from 12 for a low energy, a wide gap and few dangling bonds. First the learned potential PET-MAD-S 1.6 quenched them from the melt at a median rate of about 70 K/ps, with springs to keep hot anions from pairing. r²SCAN, in an earlier build of our DFT code, then aged each by keeping whichever of over 100 local disturbances lowered it, and r²SCAN+rVV10 relaxed it to zero stress. This record uses 2 of them.", "check_against_measurements": "This film and charge haven't been checked. In the method's main check, which it missed, singly charged ions' barriers in SiO₂ and As₂Se₃ were about a quarter too low. Six looser comparisons were from 56% too low to 31% too high, and four disputed or doubtful measurements were missed by factors of 2 to 9.", "known_errors": "Cells' barriers scatter by a median 21% of their mean. A missed chain leaves a barrier too high, and a missed site too low. Searched twice as hard from another seed, 11 barriers under 2.8 eV moved by a mean of 7% (37% at worst). Higher ones are usually too high: 11 moved by a mean of 12% (39% at worst), mostly downwards. The RPA, at r²SCAN's structures, differed from 113 full shells' barriers by a mean of 4%, and VASP's r²SCAN from 14 barriers by 1%. In cells four times as large, 9 barriers at charge +1 moved by a mean of 1.4%, and 3 other saddles weren't found again. Real films have rarer and deeper traps, and other defects, than a few small cells do.", "film_alone": {"atoms_in_a_cell": {"Hf": 20, "N": 20, "O": 50, "Si": 20}, "density_g_per_cm3": 6.31, "r²SCAN_permittivity_at_Γ_as_a_median_of_three_cells": {"static": 11.9, "optical": 3.76}, "gap_at_Γ_eV": {"r²SCAN": 3.48, "r²SCAN+rVV10": 3.44, "PBEsol": 3.03, "HSE06": 4.38, "DD-PBE0": 5.3}}, "definitions": "A cell's barrier is the highest top on the lowest chain of hops found that takes the guest from its lowest site to a site at least 10 Å away, and counts from the lowest site. The search, in r²SCAN, pulled the guest from the low sites in many directions, ran elastic bands between some of them, converged the saddles that mattered, and relaxed to both sides of each. The other methods were run only at the first site and r²SCAN's one or two highest tops, so they can miss their own highest. It's that atom's own barrier, with no field and no other defect. The charge is the whole cell's, and the barrier has no correction for its images. The film's strain energy is that of its atoms as they stand, with the guest taken away, over the untouched film. Its lasting change compares the last site with the first, each emptied and relaxed. Two of the film's atoms count as bonded up to 0.33 Å over their covalent radii's sum, unless both are Si, Ge, B or P and they share two or more N, O or C neighbours. A bond is listed as broken or made only if their distance also changes by over 0.5 Å, and a metal's contacts with metals, Si or Ge aren't listed.", "this_charge's_mean_energy_over_the_stablest_at_mid-gap_eV": {"r²SCAN": 0.0, "HSE06": 0.0}, "mean_barrier_eV": {"r²SCAN": 3.73, "r²SCAN+rVV10": 3.72, "PBEsol": 3.31, "HSE06": 3.65, "DD-PBE0": 3.66}, "methods_spread_percent_of_r²SCAN's": 11, "methods_agree_on_the_cells'_order": true, "rates": {"about": "log₁₀ of the rate a second of such a move, from each method's mean barrier, with an assumed prefactor of 10¹³ a second, no field, and the film and the charge unchanged. An error of 0.2 eV is 1.5 powers of ten at 400 °C.", "100 °C": {"r²SCAN": -37.4, "r²SCAN+rVV10": -37.2, "PBEsol": -31.7, "HSE06": -36.3, "DD-PBE0": -36.4, "r²SCAN's_slowest_and_fastest_cells": [-43.0, -31.7]}, "400 °C": {"r²SCAN": -14.9, "r²SCAN+rVV10": -14.9, "PBEsol": -11.8, "HSE06": -14.3, "DD-PBE0": -14.4, "r²SCAN's_slowest_and_fastest_cells": [-18.0, -11.8]}}, "by_cell": {"cell 1": {"search": "4 paths that a learned potential proposed, 607 pulls and 27 bands met 121 sites and 38 converged saddles, in 17,744 force calls, of which the last 2,715 gained little or nothing.", "barrier_eV": {"r²SCAN": 3.31, "r²SCAN+rVV10": 3.32, "PBEsol": 3.04, "HSE06": 3.19, "DD-PBE0": 3.2}, "r²SCAN": {"lowest_site": {"film's_bonds_changed": {"broken": {"Hf–O": 8, "Hf–N": 2}, "made": {"Hf–O": 6, "Hf–N": 5}}, "neighbours_Å": "O 2.35, O 2.43, N 2.62, O 2.64, O 2.66, O 2.79, O 2.82", "guest's_Bader_charge_e": 1.65, "cell's_moment_μB": 0, "film's_strain_energy_eV": 1.91, "atoms_within_3.6_Å_of_the_guest_xyz": "O -1.92 -0.02 -1.37; O 0.83 -0.53 2.22; N 2.28 -0.25 -1.27; O -0.15 -2.19 -1.47; O -1.52 -1.82 1.22; O -0.08 1.62 -2.28; O 1.72 1.82 1.29; Si 2.08 0.51 2.22; Si -1.66 1.23 -2.35; Hf -0.85 -1.43 3.09; O -1.16 3.11 1.20; Hf 1.94 1.02 -2.83; Si 3.57 0.09 -0.27; O -2.00 0.33 2.95"}, "highest_top": {"distance_from_the_lowest_site_Å": 10.5, "film's_bonds_changed_since_then": {"broken": {"Hf–O": 4, "Hf–N": 2, "Si–O": 1}, "made": {"Hf–O": 6, "Hf–N": 1, "Si–O": 1}}, "neighbours_Å": "O 2.26, N 2.42, N 2.43, O 2.49, O 2.57, O 2.70", "guest's_Bader_charge_e": 1.59, "cell's_moment_μB": 0, "film's_strain_energy_eV": 2.69, "atoms_within_3.6_Å_of_the_guest_xyz": "O -1.55 -0.86 1.40; N 1.96 -1.36 0.40; N -1.58 1.77 0.51; O 1.99 0.71 -1.32; O -1.07 1.09 -2.07; O 0.96 -1.36 -2.12; Si 2.30 -0.92 -1.20; Si -2.56 0.43 1.07; Si -1.17 2.39 -1.04; O 0.46 2.88 -1.20; O 1.02 2.42 1.90; Si 1.46 1.97 -2.20; Hf 0.90 -3.19 0.71; N -3.40 -0.11 -0.33; O -2.10 -2.68 -0.81"}, "hops": [{"top_eV": 1.39, "neighbours_at_the_top_Å": "O 2.36, O 2.45, O 2.57, N 2.59, O 2.63, O 2.77, O 2.85, O 3.00, O 3.02", "next_site_eV": 0.35, "neighbours_there_Å": "O 2.43, O 2.45, O 2.63, O 2.68, O 2.71, N 2.73, O 2.79, O 2.89", "guest_moves_Å": 0.2, "film's_largest_move_Å": 2.6, "lesser_sites_passed": 2}, {"top_eV": 2.94, "neighbours_at_the_top_Å": "O 2.41, O 2.50, O 2.59, O 2.72, O 2.73, N 2.73, O 2.76, O 2.80, O 3.03, N 3.16", "next_site_eV": 0.93, "neighbours_there_Å": "O 2.29, O 2.38, O 2.48, O 2.54, N 2.63, O 2.79", "guest_moves_Å": 5.7, "film's_largest_move_Å": 3.0, "lesser_sites_passed": 7}, {"top_eV": 2.01, "neighbours_at_the_top_Å": "O 2.38, O 2.55, O 2.62, O 2.69, O 2.69, O 2.74, O 2.75, O 2.78, N 3.18", "next_site_eV": 0.73, "neighbours_there_Å": "O 2.54, O 2.57, O 2.60, O 2.62, O 2.65, O 2.70, O 2.73, O 2.80, N 3.08", "guest_moves_Å": 2.9, "film's_largest_move_Å": 3.2, "lesser_sites_passed": 3}, {"top_eV": 2.96, "neighbours_at_the_top_Å": "O 2.48, O 2.51, O 2.52, O 2.54, O 2.68, O 2.69, O 2.85, O 2.90, N 3.14", "next_site_eV": 0.88, "neighbours_there_Å": "O 2.50, O 2.51, O 2.52, O 2.63, O 2.70, O 2.71, O 2.79, O 2.90, N 3.13", "guest_moves_Å": 0.2, "film's_largest_move_Å": 1.4, "lesser_sites_passed": 2}, {"top_eV": 1.8, "neighbours_at_the_top_Å": "O 2.25, O 2.40, O 2.41, N 2.56, O 2.58, N 2.70", "next_site_eV": 1.2, "neighbours_there_Å": "O 2.29, O 2.43, O 2.47, O 2.48, N 2.51, N 2.53, O 2.81, O 3.17", "guest_moves_Å": 2.6, "film's_largest_move_Å": 0.9}, {"top_eV": 3.31, "neighbours_at_the_top_Å": "O 2.26, N 2.42, N 2.43, O 2.49, O 2.57, O 2.70", "next_site_eV": 2.02, "neighbours_there_Å": "O 2.32, O 2.38, O 2.39, O 2.42, O 2.62, N 2.68, N 2.88, N 2.94", "guest_moves_Å": 3.0, "film's_largest_move_Å": 1.2, "lesser_sites_passed": 1}], "film's_bonds_changed_at_the_end": {"broken": {"Hf–O": 4, "Hf–N": 2, "Si–O": 1}, "made": {"Hf–O": 6, "Hf–N": 1, "Si–O": 1}}, "lasting_change_in_the_film_eV": -0.48}}, "cell 2": {"search": "6 paths that a learned potential proposed, 213 pulls and 11 bands met 65 sites and 30 converged saddles, in 8,800 force calls, of which the last 4,963 gained little or nothing.", "barrier_eV": {"r²SCAN": 4.14, "r²SCAN+rVV10": 4.12, "PBEsol": 3.57, "HSE06": 4.11, "DD-PBE0": 4.12}, "r²SCAN": {"lowest_site": {"film's_bonds_changed": "none", "neighbours_Å": "O 2.59, O 2.60, O 2.62, N 2.79, N 2.80, N 2.93, O 2.93", "guest's_Bader_charge_e": 1.66, "cell's_moment_μB": 0, "film's_strain_energy_eV": 1.23, "atoms_within_3.6_Å_of_the_guest_xyz": "O 1.30 -0.48 -2.19; O -0.70 2.49 -0.29; O 2.58 0.36 0.21; N 1.18 1.75 1.83; N -1.51 -1.13 2.07; N 1.50 -1.57 1.96; O -1.76 1.62 1.69; Si 2.81 -1.09 0.98; Si -0.02 -1.35 2.88; O 0.49 1.99 -2.49; Si 2.55 1.87 0.87; N 2.66 -2.08 -0.43; Hf -2.75 2.14 -0.17; Si 0.92 0.69 -3.32; Si 2.67 -1.37 -1.97"}, "highest_top": {"distance_from_the_lowest_site_Å": 9.0, "film's_bonds_changed_since_then": {"broken": {"Hf–O": 3, "Hf–N": 1, "Si–N": 1, "Si–O": 1}, "made": {"Hf–O": 5, "Si–N": 1, "Si–O": 1}}, "neighbours_Å": "O 2.33, O 2.38, O 2.40, N 2.42, O 2.43, O 2.69", "guest's_Bader_charge_e": 1.54, "cell's_moment_μB": 0, "film's_strain_energy_eV": 3.06, "atoms_within_3.6_Å_of_the_guest_xyz": "O -1.88 -0.84 1.08; O -0.01 0.63 2.29; O 1.72 -0.83 -1.47; N -0.81 -1.88 -1.29; O 1.72 1.66 -0.43; O -1.03 2.31 0.91; Si 0.42 -1.45 -2.42; Hf 1.03 2.29 1.50; Si 2.62 0.59 -1.31; Hf -2.35 0.85 1.89; Hf -2.82 -1.28 -0.68; O 0.60 -3.07 0.82; Si -0.61 -3.25 -0.22; N 0.12 -0.25 -3.56; O -3.53 0.63 -0.07"}, "hops": [{"top_eV": 2.23, "neighbours_at_the_top_Å": "O 2.63, O 2.72, N 2.73, O 2.79, O 2.81, N 2.87", "next_site_eV": 1.64, "neighbours_there_Å": "O 2.63, O 2.67, O 2.70, N 2.79, O 2.82, N 2.85", "guest_moves_Å": 2.9, "film's_largest_move_Å": 2.2, "lesser_sites_passed": 2}, {"top_eV": 2.33, "neighbours_at_the_top_Å": "O 2.43, O 2.53, O 2.55, O 2.59, N 2.81, O 3.11", "next_site_eV": 0.86, "neighbours_there_Å": "O 2.41, N 2.57, N 2.60, O 2.62, O 2.69, O 2.81", "guest_moves_Å": 3.7, "film's_largest_move_Å": 0.7}, {"top_eV": 2.05, "neighbours_at_the_top_Å": "O 2.51, O 2.53, O 2.55, N 2.61, O 2.72, O 3.08, Hf 3.37", "next_site_eV": 0.41, "neighbours_there_Å": "O 2.42, O 2.43, O 2.47, O 2.60, O 2.63, N 3.00", "guest_moves_Å": 3.8, "film's_largest_move_Å": 2.6, "lesser_sites_passed": 2}, {"top_eV": 3.33, "neighbours_at_the_top_Å": "O 2.31, O 2.32, O 2.35, O 2.36, O 2.47, O 2.56, N 2.98", "next_site_eV": 2.71, "neighbours_there_Å": "O 2.38, O 2.45, O 2.46, N 2.48, O 2.48, O 2.63, O 2.64, O 2.64, O 2.65", "guest_moves_Å": 3.5, "film's_largest_move_Å": 0.8, "lesser_sites_passed": 2}, {"top_eV": 3.42, "neighbours_at_the_top_Å": "O 2.38, O 2.40, O 2.46, O 2.47, O 2.50, N 2.51, O 2.56, O 2.62, O 2.86", "next_site_eV": 1.52, "neighbours_there_Å": "O 2.26, O 2.36, O 2.45, O 2.55, O 2.68, O 2.77, N 2.84, O 3.06", "guest_moves_Å": 2.4, "film's_largest_move_Å": 1.7, "lesser_sites_passed": 6}, {"top_eV": 4.14, "neighbours_at_the_top_Å": "O 2.33, O 2.38, O 2.40, N 2.42, O 2.43, O 2.69", "next_site_eV": 1.74, "neighbours_there_Å": "O 2.30, O 2.32, O 2.48, N 2.69, N 2.77, O 2.88", "guest_moves_Å": 3.7, "film's_largest_move_Å": 1.5, "lesser_sites_passed": 2}], "film's_bonds_changed_at_the_end": {"broken": {"Hf–O": 3, "Hf–N": 1, "Si–N": 1, "Si–O": 1}, "made": {"Hf–O": 4, "Si–N": 1, "Si–O": 1}}, "lasting_change_in_the_film_eV": 0.87}}}, "doubts": ["Some of these results are doubtful; see the notes after them."], "notes_on_the_results": {"doubts": ["In cell 2 the guest leaves the film damaged, so a lower way probably exists, which may be a collective one."]}, "run_times": ["further relaxations at one charge, in r²SCAN at the searches' cutoff, in our DFT code, 2 runs (111 atoms): 66 to 85 s each on one H100.", "a stretch of the search for hops, in r²SCAN at the searches' cutoff, in our DFT code, 4 runs (111 atoms): 380 to 1,797 s each on one H100.", "searches for saddles and their ends with a learned potential, and not DFT, 4 runs (111 atoms): 194 to 543 s each on one shared H100.", "saddles from proposed paths, in r²SCAN at the searches' cutoff, in our DFT code, 2 runs (111 atoms): 121 to 145 s each on one H100.", "bands that could complete a lower chain, in r²SCAN at the searches' cutoff, in our DFT code, 2 runs (111 atoms): 25 to 37 s each on one H100.", "single points in r²SCAN, with the search for lower states, in our DFT code, 8 runs (110 to 111 atoms): 194 to 1,598 s each on 8 vCPUs (AMD EPYC 9755).", "single points in r²SCAN, then r²SCAN+rVV10, then PBEsol, with the search for lower states, in our DFT code, 4 runs (111 atoms): 154 to 227 s each on 8 vCPUs (AMD EPYC 9755).", "single points in HSE06, then DD-PBE0, with the search for lower states, in our DFT code, 4 runs (111 atoms): 17 to 25 s each on one H100.", "relaxations of the film with the guest taken out, in r²SCAN at the searches' cutoff, in our DFT code, 2 runs (110 atoms): 405 to 406 s each on 4 vCPUs (AMD EPYC 9755)."]}